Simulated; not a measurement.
{"material": "amorphous Co₈₈P₁₂", "nominal_atomic_percent": {"Co": 88.0, "P": 12.0}, "how_its_cells_were_made": "The learned potential PET-OMat-S 1.0 cooled 4 melts of about 100 atoms (starting temperature 1600 to 1800 K) at 18 to 20 K/ps, with its pressure corrected to DFT's, to 45% of their starting temperature, and then to 300 K in a few ps. VASP, in r²SCAN at one k-point, with collinear spin from a ferromagnetic start, then relaxed each glass's atoms and volume at 0 K. So fast a quench leaves more disorder than a real glass has, and the composition may really crystallise or unmix.", "cell": "Number 1 of 4. One cell's values scatter about the glass's.", "atoms_in_the_cell": {"Co": 88, "P": 12}, "structure": {"method": "A learned potential's quench, relaxed in r²SCAN by VASP.", "cubic_cell_side_angstrom": 10.317, "positions_angstrom": {"Co": [[5.14, 7.29, 9.83], [2.61, 0.01, 8.66], [2.28, 5.1, 6.91], [8.9, 5.03, 3.93], [8.55, 1.21, 8.86], [9.49, 2.5, 6.96], [5.76, 3.24, 9.07], [1.91, 4.6, 9.21], [10.19, 2.89, 9.62], [3.04, 2.23, 1.82], [1.54, 4.2, 1.22], [9.06, 6.72, 8.06], [5.83, 5.12, 0.28], [5.33, 0.15, 4.35], [2.19, 6.5, 2.45], [6.12, 7.09, 1.7], [5.6, 4.77, 2.65], [6.63, 1.28, 10.05], [6.67, 0.99, 2.16], [9.72, 9.71, 2.1], [10.06, 7.84, 10.25], [3.14, 1.12, 4.37], [4.29, 5.57, 8.38], [8.91, 9.18, 8.59], [3.63, 5.82, 0.74], [3.71, 8.18, 1.47], [7.54, 7.39, 9.83], [5.79, 9.45, 0.85], [5.74, 8.2, 5.1], [7.75, 3.55, 0.24], [4.14, 0.26, 2.33], [2.37, 10.28, 0.79], [3.24, 8.79, 4.06], [2.13, 2.07, 9.66], [1.15, 6.81, 8.08], [6.98, 5.48, 8.57], [9.74, 9.94, 4.5], [1.33, 2.73, 3.39], [1.64, 9.82, 5.58], [9.48, 1.58, 3.24], [0.63, 1.56, 5.33], [7.83, 5.39, 1.68], [3.32, 4.31, 2.94], [7.49, 3.15, 2.74], [8.73, 1.56, 1.01], [2.82, 1.27, 6.75], [4.32, 1.16, 0.06], [6.77, 6.29, 3.96], [7.45, 8.18, 7.02], [1.31, 8.47, 1.67], [3.96, 9.58, 6.24], [7.27, 9.12, 2.97], [4.98, 2.55, 3.52], [6.18, 6.06, 6.38], [10.31, 4.72, 7.81], [9.63, 3.72, 1.82], [6.66, 3.8, 4.88], [9.54, 5.27, 10.07], [8.1, 9.68, 0.47], [9.02, 7.61, 3.86], [2.52, 7.99, 9.78], [4.49, 4.76, 5.08], [5.56, 2.87, 1.24], [2.26, 5.79, 4.68], [3.77, 3.64, 10.28], [4.89, 1.01, 8.1], [8.33, 4.64, 6.48], [10.12, 8.56, 6.56], [2.75, 3.27, 5.28], [3.92, 6.9, 6.04], [6.23, 10.29, 6.57], [1.46, 0.15, 3.12], [0.04, 6.27, 5.8], [1.4, 2.89, 7.5], [0.76, 1.7, 1.34], [4.98, 2.03, 5.84], [6.57, 9.55, 8.86], [3.68, 3.27, 7.79], [7.39, 1.3, 4.58], [8.65, 0.27, 6.65], [0.49, 4.02, 5.45], [0.1, 0.16, 10.09], [0.94, 8.02, 3.98], [4.33, 6.6, 3.5], [10.1, 6.26, 1.97], [7.04, 2.22, 7.1], [0.48, 0.63, 7.69], [5.21, 8.01, 7.59]], "P": [[8.32, 3.62, 8.48], [4.34, 9.34, 9.47], [1.33, 6.3, 0.26], [8.39, 7.66, 1.67], [0.88, 8.93, 8.57], [5.67, 4.01, 6.96], [7.7, 9.32, 5.09], [8.21, 6.63, 5.66], [1.87, 7.59, 6.06], [0.76, 4.9, 3.39], [5.19, 8.63, 2.97], [8.82, 3.0, 4.91]]}}, "density": {"method": "The volume that VASP's r²SCAN gave after the learned potential's quench.", "known_error": "Against 31 measured amorphous metals it was 3% high on average, and its root-mean-square error in a change was 9%.", "g_per_cm3": 8.4}}